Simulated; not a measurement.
{"material": "amorphous SiO₂/largely crystalline HfO₂ with an oxide layer of 75% P and 25% Y", "family": "dipole layers between amorphous silica and largely crystalline hafnia", "design": {"dopant": "P", "codopant": "Y", "share": 25}, "added_cations_1e14_per_cm2": {"P": 5.44, "Y": 1.81}, "method": "Learned potentials made this structure. NEP89 quenched the two films, and PET-MAD relaxed them, and then, with every mass set to 25 u, melted the middle of the stack at 5000 K, held it at 3200 K for 4.5 ps, cooled it to 1400 K in 9 ps and then to 100 K, and relaxed it. r²SCAN at 500 eV (PAW, Γ point, dipole correction) then relaxed it for up to 12 steps, towards 0.12 eV/Å. Atoms tagged 0 stayed where the potentials put them, and those tagged 2 moved as one body. The undoped stacks' and crystalline oxides' values were calculated beforehand in the DFT code, with the same PAW files. A threshold shift is the vacuum step of a blank, which is the same stack with a layer of HfO₂, less this stack's. Each film's order is measured by the strongest Bragg peak of its outermost 12 cations, which is 1 in a perfect crystal. With only that many atoms, even a glass has a sizeable peak by chance. They are mostly atoms that are held during the melt, so either film can be less ordered nearer the layer. A cell counts only if a chain of bonds to oxygen joins the silica to the hafnia. By our own rule, a bond is within 1.25 times the sum of two covalent radii, or 3.1 Å for Ag, Cd, Hg, Tl, Pb, Bi and Po. This test wasn't applied to the blank's cells, or to those of the check against measurements. In trials with P alone, no chain of bonds joined the silica to the hafnia in 3 of 16 cells. The shift of such a cell is that of two separate faces with the oxide between them, and not of a bonded gate stack.", "check_against_measurements": "This method missed its check: for six elements, differences between mean shifts were 0.32 V off, where 0.25 was allowed and predicting no change gives 0.44. That supports a large change's direction, and not its size. The other quantities are unchecked. No measured shift was compared for P. Measured with Y alone, in other stacks: −0.14 V for 0.1 nm of its oxide, and −0.22 V for 0.7 nm (Zheng et al., IEEE Transactions on Electron Devices, 2022).", "limits": "There is no silicon channel, gate metal or fixed charge, and the layer was put at the interface by hand. The potentials have no explicit long-range electrostatics. PET-MAD's energies favour large dipoles more than r²SCAN's do, so it probably exaggerates differences between layers. The slab's free faces can set its gap. The melt's height is fixed by an assumed volume for each oxide, which the added thickness mostly repeats.", "zero_of_the_shifts": "The blank only adds HfO₂ to HfO₂, which should shift nothing, yet its vacuum step lies 0.26 ± 0.05 V from that of the stack with no layer, for an unknown cause. So the zero of these shifts is unsure by about that much, and those from the blank were mostly more negative than the measured ones.", "threshold_shift_of_all_cells_V": {"mean": -0.42, "standard_error": 0.111, "cells": 114, "mean_from_the_stack_with_no_layer": -0.139}, "r2SCAN": {"vacuum_step_hafnia_less_silica_eV": -1.806, "slab_gap_eV": 3.551, "highest_filled_state_shares": {"O": 0.94, "Si": 0.0, "Hf": 0.01, "P": 0.05, "Y": 0.0}, "lowest_empty_state_shares": {"O": 0.39, "Si": 0.0, "Hf": 0.61, "P": 0.0, "Y": 0.0}, "threshold_shift_V": 0.261, "largest_force_left_eV_per_angstrom": 0.116, "dopants": {"P": {"effective_coordination_number": 3.91, "oxygen_bond_angstrom": 1.541, "share_of_its_oxygens_on_Si": 0.18, "share_of_its_oxygens_on_Hf": 0.5}, "Y": {"effective_coordination_number": 5.72, "oxygen_bond_angstrom": 2.294, "share_of_its_oxygens_on_Si": 0.55, "share_of_its_oxygens_on_Hf": 0.09}}, "strongest_Bragg_peak_of_the_outermost": {"Hf": 1.0, "Si": 0.65}, "fewest_bonds_to_cut_to_part_the_films": 6, "Si_O_Si_bridges": 44, "oxygens_on_one_Si": 8, "O_O_bonds": 0}, "structure_from_the_learned_potentials": {"cell_angstrom": [10.5, 10.5, 30.0], "elements": "O Si Si Si O O O Si O O O O O O O Si O O Si Si O O Si O O Si O O Si O Si O Si O Si O O O Si O O O O O Si Si O O O Si O O O O Si O O Si O O O O O Si O Si O Si Si Si O O O O O Hf O Hf O O Hf Hf Hf Hf Hf O O O Hf O O O O Hf O Hf O O O O O O O O O O O O O Hf O Hf Hf O Hf Hf O O O O Hf Hf O O O Hf O O Hf O Hf Hf Hf O O O Hf O O O O Hf O O P P O O P O P O O P P Y O O O O Y O O O O O O O O O", "tags": "11101010011010101100010010001110100001111110111101101010100001010011101011112111111121212122222122121222122212212221111121112221112222112212212111111111111111111111111111", "positions_angstrom": [[10.284, 6.99, 12.735], [5.648, 9.771, 9.87], [0.532, 5.723, 12.001], [6.634, 8.382, 7.432], [2.944, 9.711, 11.847], [3.826, 2.789, 8.747], [6.037, 0.85, 10.05], [9.465, 2.589, 8.199], [0.504, 2.255, 7.736], [7.876, 7.696, 12.198], [1.791, 8.48, 9.599], [0.215, 10.23, 7.693], [5.79, 8.956, 11.28], [9.564, 5.928, 6.012], [4.08, 9.699, 9.481], [0.152, 10.073, 6.058], [10.428, 1.717, 12.153], [6.246, 3.412, 10.978], [8.408, 1.641, 5.763], [4.251, 2.934, 7.207], [5.741, 6.997, 7.434], [3.667, 6.203, 14.685], [5.97, 5.375, 7.354], [7.142, 5.053, 6.291], [6.06, 6.187, 11.107], [5.689, 0.572, 6.025], [8.088, 7.968, 6.888], [10.138, 7.206, 8.323], [9.618, 0.791, 13.226], [10.186, 4.335, 11.784], [5.706, 4.819, 10.298], [8.391, 1.663, 7.397], [3.234, 3.28, 10.182], [6.766, 9.087, 8.874], [2.854, 0.858, 6.07], [1.548, 0.157, 5.398], [4.211, 0.313, 5.355], [1.596, 0.538, 9.867], [0.435, 7.604, 9.694], [1.691, 7.104, 17.215], [4.053, 4.706, 10.34], [9.484, 9.725, 12.787], [1.634, 3.247, 10.473], [4.683, 4.481, 6.908], [9.382, 8.236, 12.124], [2.587, 5.142, 14.32], [3.401, 3.65, 14.369], [9.589, 2.512, 9.83], [3.076, 2.492, 6.145], [5.529, 1.954, 11.125], [0.869, 6.245, 10.497], [6.43, 4.784, 8.79], [9.844, 8.415, 10.584], [9.149, 4.119, 7.803], [6.296, 7.558, 11.992], [2.651, 0.53, 7.681], [1.84, 5.296, 12.896], [9.586, 7.378, 6.789], [9.504, 0.503, 5.364], [8.792, 3.213, 5.364], [6.974, 1.133, 5.174], [3.924, 2.207, 11.186], [6.045, 9.573, 6.519], [2.612, 9.74, 10.277], [5.433, 1.809, 7.061], [8.686, 4.574, 6.309], [6.276, 10.386, 14.584], [6.632, 1.261, 13.924], [0.101, 2.926, 11.067], [1.196, 0.878, 8.314], [8.167, 1.528, 13.506], [10.424, 8.464, 5.892], [6.929, 0.79, 19.426], [3.067, 1.999, 19.161], [1.404, 2.471, 21.225], [8.383, 6.856, 19.442], [10.154, 1.167, 23.011], [3.103, 3.493, 20.623], [4.966, 7.723, 21.097], [1.694, 4.857, 20.293], [4.919, 0.993, 19.125], [10.269, 3.743, 20.673], [10.173, 9.297, 20.693], [6.95, 9.633, 20.848], [6.654, 4.946, 24.399], [4.649, 4.895, 20.858], [4.906, 8.898, 24.764], [4.996, 2.379, 21.032], [4.906, 7.53, 23.293], [4.21, 2.856, 16.603], [3.15, 3.696, 22.813], [6.654, 6.414, 23.005], [10.158, 3.696, 22.816], [10.154, 4.945, 24.402], [3.152, 1.167, 23.008], [8.121, 10.362, 17.921], [4.901, 3.649, 24.764], [1.407, 8.895, 24.765], [5.753, 1.195, 12.537], [10.153, 6.415, 23.009], [10.074, 6.848, 15.798], [1.406, 3.648, 24.776], [1.403, 0.838, 24.826], [8.404, 0.841, 24.825], [4.277, 8.923, 15.852], [8.401, 6.093, 24.823], [6.661, 3.694, 22.816], [4.905, 0.839, 24.818], [6.787, 5.574, 19.711], [4.905, 2.28, 23.292], [6.662, 8.943, 22.81], [1.063, 1.214, 18.841], [1.404, 7.53, 23.291], [1.403, 6.092, 24.823], [8.405, 7.532, 23.291], [1.119, 6.531, 19.284], [0.252, 5.295, 17.74], [5.725, 4.897, 16.655], [8.331, 3.075, 21.043], [1.322, 7.808, 21.178], [10.154, 10.192, 24.396], [3.104, 8.941, 20.661], [4.804, 10.225, 20.629], [3.616, 9.79, 18.304], [3.156, 6.416, 23.009], [6.657, 10.195, 24.395], [10.156, 8.944, 22.809], [8.621, 10.447, 21.307], [6.489, 3.749, 20.664], [8.37, 7.865, 21.223], [1.404, 2.283, 23.3], [8.406, 2.284, 23.298], [3.153, 10.191, 24.395], [8.409, 3.65, 24.775], [10.152, 7.92, 19.165], [10.42, 2.722, 19.037], [3.153, 4.944, 24.4], [6.658, 1.166, 23.006], [1.405, 5.213, 15.474], [4.906, 6.092, 24.826], [8.408, 8.898, 24.766], [4.843, 6.429, 19.594], [3.154, 8.943, 22.808], [3.031, 7.313, 19.443], [4.658, 9.178, 17.309], [10.207, 1.653, 15.94], [7.432, 8.73, 19.102], [5.788, 2.593, 14.659], [4.255, 2.528, 15.017], [7.67, 7.097, 15.106], [0.76, 6.096, 16.559], [8.691, 8.843, 16.611], [3.898, 4.748, 18.352], [8.616, 7.363, 16.238], [4.936, 3.974, 17.526], [4.415, 9.757, 13.513], [0.872, 1.138, 16.868], [10.381, 0.713, 14.662], [5.462, 7.678, 13.366], [8.854, 1.18, 16.607], [5.473, 6.883, 15.477], [9.75, 5.583, 20.161], [9.826, 0.016, 18.96], [10.236, 3.072, 15.589], [5.17, 7.773, 17.785], [5.758, 10.292, 17.447], [3.689, 1.187, 14.737], [1.546, 10.223, 20.294], [8.21, 6.528, 17.451], [5.736, 3.086, 18.541]]}, "structure_after_r2SCAN": {"cell_angstrom": [10.5, 10.5, 30.0], "elements": "O Si Si Si O O O Si O O O O O O O Si O O Si Si O O Si O O Si O O Si O Si O Si O Si O O O Si O O O O O Si Si O O O Si O O O O Si O O Si O O O O O Si O Si O Si Si Si O O O O O Hf O Hf O O Hf Hf Hf Hf Hf O O O Hf O O O O Hf O Hf O O O O O O O O O O O O O Hf O Hf Hf O Hf Hf O O O O Hf Hf O O O Hf O O Hf O Hf Hf Hf O O O Hf O O O O Hf O O P P O O P O P O O P P Y O O O O Y O O O O O O O O O", "tags": "11101010011010101100010010001110100001111110111101101010100001010011101011112111111121212122222122121222122212212221111121112221112222112212212111111111111111111111111111", "positions_angstrom": [[10.355, 6.972, 12.664], [5.656, 9.785, 9.845], [0.592, 5.705, 11.923], [6.634, 8.382, 7.432], [2.962, 9.617, 11.785], [3.826, 2.789, 8.747], [6.041, 0.868, 9.958], [9.465, 2.589, 8.199], [0.504, 2.255, 7.736], [7.948, 7.683, 12.036], [1.868, 8.445, 9.489], [0.215, 10.23, 7.693], [5.802, 8.961, 11.259], [9.564, 5.928, 6.012], [4.103, 9.704, 9.436], [0.152, 10.073, 6.058], [10.478, 1.7, 12.104], [6.263, 3.401, 10.966], [8.408, 1.641, 5.763], [4.251, 2.934, 7.207], [5.741, 6.997, 7.434], [3.855, 5.924, 14.542], [5.97, 5.375, 7.354], [7.142, 5.053, 6.291], [6.094, 6.181, 11.044], [5.689, 0.572, 6.025], [8.088, 7.968, 6.888], [10.138, 7.206, 8.323], [9.677, 0.753, 13.157], [10.212, 4.333, 11.752], [5.717, 4.802, 10.285], [8.391, 1.663, 7.397], [3.25, 3.271, 10.182], [6.766, 9.087, 8.874], [2.854, 0.858, 6.07], [1.548, 0.157, 5.398], [4.211, 0.313, 5.355], [1.603, 0.502, 9.857], [0.506, 7.595, 9.637], [1.823, 6.86, 17.042], [4.069, 4.694, 10.35], [9.52, 9.692, 12.732], [1.65, 3.229, 10.445], [4.683, 4.481, 6.908], [9.457, 8.221, 12.05], [2.696, 4.967, 14.14], [3.405, 3.432, 14.137], [9.588, 2.516, 9.826], [3.076, 2.492, 6.145], [5.551, 1.938, 11.07], [0.919, 6.223, 10.422], [6.43, 4.784, 8.79], [9.977, 8.45, 10.546], [9.149, 4.119, 7.803], [6.365, 7.545, 11.905], [2.651, 0.53, 7.681], [1.939, 5.253, 12.745], [9.586, 7.378, 6.789], [9.504, 0.503, 5.364], [8.792, 3.213, 5.364], [6.974, 1.133, 5.174], [3.948, 2.189, 11.172], [6.045, 9.573, 6.519], [2.634, 9.706, 10.22], [5.433, 1.809, 7.061], [8.686, 4.574, 6.309], [6.342, 10.281, 14.472], [6.69, 1.154, 13.811], [0.123, 2.921, 11.04], [1.196, 0.878, 8.314], [8.228, 1.472, 13.456], [10.424, 8.464, 5.892], [7.023, 0.533, 19.26], [3.179, 1.729, 18.957], [1.505, 2.155, 20.985], [8.496, 6.565, 19.206], [10.259, 0.835, 22.788], [3.216, 3.21, 20.417], [5.097, 7.429, 20.885], [1.805, 4.556, 20.072], [5.013, 0.715, 18.945], [10.368, 3.47, 20.461], [10.276, 8.991, 20.48], [7.038, 9.327, 20.642], [6.759, 4.614, 24.176], [4.777, 4.596, 20.665], [5.01, 8.566, 24.541], [5.099, 2.076, 20.817], [5.011, 7.198, 23.07], [4.218, 2.704, 16.406], [3.255, 3.364, 22.59], [6.759, 6.082, 22.782], [10.262, 3.363, 22.594], [10.259, 4.613, 24.179], [3.257, 0.834, 22.785], [8.243, 10.14, 17.758], [5.006, 3.317, 24.541], [1.512, 8.563, 24.542], [5.829, 1.107, 12.424], [10.258, 6.082, 22.786], [10.209, 6.678, 15.618], [1.511, 3.316, 24.553], [1.508, 0.505, 24.603], [8.509, 0.509, 24.602], [4.364, 8.683, 15.69], [8.505, 5.761, 24.6], [6.766, 3.362, 22.593], [5.01, 0.507, 24.595], [6.912, 5.268, 19.489], [5.01, 1.948, 23.07], [6.766, 8.611, 22.587], [1.17, 0.961, 18.717], [1.508, 7.198, 23.068], [1.508, 5.759, 24.6], [8.51, 7.2, 23.068], [1.238, 6.252, 19.09], [0.324, 5.075, 17.526], [5.851, 4.663, 16.499], [8.44, 2.786, 20.832], [1.422, 7.486, 20.957], [10.259, 9.86, 24.174], [3.216, 8.648, 20.446], [4.9, 9.93, 20.439], [3.698, 9.502, 18.135], [3.261, 6.083, 22.786], [6.761, 9.863, 24.172], [10.261, 8.612, 22.586], [8.712, 10.122, 21.11], [6.606, 3.437, 20.42], [8.463, 7.538, 21.001], [1.508, 1.95, 23.077], [8.511, 1.952, 23.075], [3.258, 9.859, 24.172], [8.514, 3.317, 24.552], [10.261, 7.635, 18.945], [10.492, 2.451, 18.838], [3.258, 4.612, 24.177], [6.763, 0.834, 22.783], [1.514, 5.027, 15.281], [5.011, 5.76, 24.603], [8.512, 8.566, 24.544], [4.97, 6.129, 19.392], [3.258, 8.611, 22.585], [3.162, 7.011, 19.26], [4.751, 8.916, 17.141], [10.321, 1.521, 15.86], [7.573, 8.469, 18.897], [5.808, 2.473, 14.516], [4.277, 2.358, 14.835], [7.825, 6.942, 14.854], [0.867, 5.889, 16.373], [8.823, 8.662, 16.406], [4.003, 4.5, 18.179], [8.74, 7.19, 16.014], [5.03, 3.738, 17.331], [4.462, 9.619, 13.418], [0.998, 0.968, 16.745], [10.503, 0.642, 14.551], [5.559, 7.596, 13.292], [8.979, 0.997, 16.502], [5.637, 6.666, 15.317], [9.866, 5.307, 19.945], [9.955, -0.26, 18.788], [10.318, 2.95, 15.564], [5.286, 7.516, 17.604], [5.846, 10.026, 17.282], [3.73, 1.005, 14.592], [1.656, 9.919, 20.136], [8.283, 6.341, 17.2], [5.819, 2.804, 18.314]]}, "notes_on_the_results": {"note": "This is one small cell. Its step scatters from cell to cell by 0.6 to 1.2 V, depending on the layer, so only the mean of many is a prediction. A state's shares are as the DFT code divides it among the atoms, and another division would give other shares. In 26 of the 114 cells in the mean, cutting 3 bonds or fewer would part the two films. The other 88 have a mean shift of −0.44 ± 0.13 V."}, "run_times": ["melt and quench of 2 cells with the learned potential PET-MAD, 64 runs (170 atoms): 2,610 to 5,539 s each on 4 vCPUs (AMD EPYC, Intel Xeon).", "r²SCAN relaxation, 128 runs (170 atoms): 126 to 662 s each on 16 vCPUs (AMD EPYC, Intel Xeon).", "HSE06 single point, 3 runs (170 atoms): 481 to 887 s each on 16 vCPUs (AMD EPYC, Intel Xeon)."]}